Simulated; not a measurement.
{"fragment": "H", "formula": "H", "covered_by": "Cl*, 4 in the cell, or 3.2 a nm²", "face": "tetragonal MoSi₂(112)", "about": "Part of a network of reactions for the thermal atomic layer deposition of MoSi2 on itself. The slab was cut from the crystal at rev-vdW-DF2's lattice (a = 3.215, c = 7.867 Å), and is 8.3 Å thick, with its lowest 57% of atoms held and Si outermost. In rev-vdW-DF2 it had the lowest surface energy of 19 endings of 9 low-index faces that aren't polar, each in its smallest cell, at chemical potentials midway between those of the film's equilibria with its two neighbouring solids. In rev-vdW-DF2's tests of this slab with Cl, CO and an adatom, a finer k-mesh than the energies' moved an energy of adsorption by up to 0.02 eV (1.8%), a wider cell (where the site was the same) by 0.03 eV (2.3%), and more held layers by 0.09 eV (7.4%), where the percentages are of those energies' mean size. Its outer atoms shift off their symmetric places, in patterns that lie within 0.02 eV a cell of one another. The film is taken to be this form of the crystal, though it may grow in another, or be amorphous.", "method": "Plane-wave PAW DFT in our DFT code. rev-vdW-DF2 made the structures and vibrations, from starts that learned potentials proposed, and r²SCAN+rVV10, optB88-vdW and RPBE are single points on those structures. optB88-vdW is close kin to rev-vdW-DF2, so their agreement shows little. RPBE has no dispersion, so it binds large fragments too weakly, to the slab and to each other. A star marks what is adsorbed. Energies are electronic, with no zero-point energy unless they say so. PET-MAD ran with D3 dispersion. The slab is Mo24Si60, with its lowest 48 atoms held, in a cell of 1.24 nm² by 25 Å, with a dipole correction. Its k-mesh is 2×2 shifted for structures and 3×3 for energies, which are extrapolated from a Gaussian smearing of 0.2 eV. Each energy had a search for lower electronic states. rev-vdW-DF2's also tested for a magnet, and the other methods have spin only where it found one. In a bond or a structure the slab's atoms are marked (s) and the layer's (l), and z is from the slab's highest atom under the layer alone. Atoms count as bonded within 1.22 times the sum of their covalent radii plus 0.1 Å, and hollows of different stacking aren't told apart. Wavenumbers are with the slab held still, so by the reduced mass the stretch of a bond to one of its atoms is too low, by up to about half where that atom is much the lighter. The layer is held still too, so the stretch of a heavy atom's bond to one of its light atoms can be several times too low. The layer's copies are spectators, and whatever the equation names is added to them. Every structure has that same count, which stay whole on the slab but are arranged anew, and its energy is taken against the layer alone, as its own search arranged it, which needn't be the lowest way. What is added can squeeze the spectators into the rest of a small cell, which can cost more than on a wide face at this coverage. Only a metal atom that is added, bare or in a complex, may bond to spectators, and not if one of its ligands is their like. Any other bond to one counts as another species, and so as another step. Whether such a layer would form, or last at a process's temperature, isn't tested here.", "the_layer_alone_in_rev-vdW-DF2": {"copies_by_their_bonds": {"Cl to 1 Si": 4}}, "known_errors": ["Against 9 binding energies of H, O and small molecules on Ru, Rh and Ir, derived from measurements, the mean absolute error was 0.33 eV (29% of the mean size) in rev-vdW-DF2, 0.49 (43%) in r²SCAN+rVV10, 0.33 (29%) in optB88-vdW and 0.29 (25%) in RPBE. In rev-vdW-DF2, all of them were too strong. RPBE's error is mostly that of NH₃ and two alkanes, which it binds too weakly or not at all. In rev-vdW-DF2, 7 differences between them of over 0.2 eV (0.61 on average) were 25% off, and 100% had the right sign. So rev-vdW-DF2 missed our pass mark (0.2 eV and 25%, with differences under 50% off and 85% right in sign). Trends between faces are barely tested. No measured case had a halogen, a precursor or a large ligand, or was on Mo or a compound.", "That check is of clean faces. Among spectators only two values were checked, water's binding among O on Ru and CO's barrier to burning among O on Rh (with 0.44 of a layer, against the measured 0.5), and the mean absolute error was 0.18 eV (20% of the mean size) in rev-vdW-DF2, 0.33 (37%) in r²SCAN+rVV10, 0.18 (21%) in optB88-vdW and 0.27 (30%) in RPBE. These are too few for a pass.", "A lower arrangement may exist. A fragment that is no step's reactant has seldom had such a start.", "Of 161 random states and tops on covered faces, a search twice as long from another seed found one lower by over 0.1 eV for 29 (18%), by 1.12 eV at most, and only a higher one for 25. It found one for 1 of the 2 that had none.", "In 14 random cases with no spin in the narrower cells, VASP's r²SCAN+rVV10 gave the saddles' heights over their two ends within 0.008 eV of this program's on average (1.0% of their mean size), and 0.04 eV at worst."], "search": "The learned potential PET-MAD relaxed 56 starts, and then 32 changes to the lowest. Another learned potential relaxed the lowest again. DFT relaxed 5 of the proposed structures.", "reaction": "0.5 H2(g) → H*", "its_energy_eV": {"covered": {"rev-vdW-DF2": -0.27, "r²SCAN+rVV10": -0.29, "optB88-vdW": -0.3, "RPBE": -0.21, "range": "0.09 eV, 34% of their mean size (0.03 eV without RPBE)", "signs": "agree"}, "clean": {"rev-vdW-DF2": -0.52, "r²SCAN+rVV10": -0.62, "optB88-vdW": -0.54, "RPBE": -0.47}}, "rise_from_the_clean_face_eV": {"rev-vdW-DF2": 0.25, "r²SCAN+rVV10": 0.33, "optB88-vdW": 0.24, "RPBE": 0.26, "range": "0.09 eV, 33% of their mean size (0.09 eV without RPBE)", "signs": "agree"}, "in_rev-vdW-DF2": {"bonded": "H to 1 Si", "bonded_on_the_clean_face": "H to 1 Si", "bonds_to_the_slab_Å": {"H1–Si(s)": [1.51]}, "bader_charge_e": -0.6, "work_function_eV": {"the_layer_alone": 5.52, "with_it": 5.59}, "wavenumbers_cm-1": "499 557 2025", "to_the_nearest_spectators_Å": ["H1–Cl(l) 4.52", "H1–Cl(l) 4.60", "H1–Cl(l) 4.61"], "structure_Å": "H1 0.00 0.00 1.53; Si(s) 0.02 0.04 0.02; Cl(l) -3.14 -3.20 2.09; Cl(l) -3.18 3.27 2.10; Cl(l) 3.29 -3.18 2.08"}, "run_times": ["a search for a fragment's layers with the learned potential PET-MAD (102 atoms): 1,778 s on 16 vCPUs (AMD EPYC).", "anneals by molecular dynamics, and relaxations with a learned potential, and not DFT (88 atoms): 95 s on one shared H100.", "relaxations with a learned potential, and not DFT, 2 runs (88 to 89 atoms): 1 s each on one shared H100.", "rev-vdW-DF2 relaxation of a slab in our DFT code, 7 runs (88 to 89 atoms): 57 to 160 s each on 16 vCPUs (AMD EPYC, Intel Xeon).", "rev-vdW-DF2 single point on a slab in our DFT code, with a search for lower electronic states, 3 runs (88 to 89 atoms): 23 to 196 s each on 16 vCPUs (AMD EPYC).", "a search for a fragment's poses with the learned potential PET-MAD (85 atoms): 53 s on 16 vCPUs (AMD EPYC).", "a search for a fragment's poses among spectators with the learned potential PET-MAD (89 atoms): 242 s on 16 vCPUs (Intel Xeon).", "r²SCAN+rVV10 single point on a slab in our DFT code, with a search for lower electronic states, 2 runs (88 to 89 atoms): 82 to 91 s each on 16 vCPUs (AMD EPYC).", "optB88-vdW single point on a slab in our DFT code, with a search for lower electronic states, 2 runs (88 to 89 atoms): 28 to 70 s each on 16 vCPUs (AMD EPYC, Intel Xeon).", "RPBE single point on a slab in our DFT code, with a search for lower electronic states, 2 runs (88 to 89 atoms): 28 to 86 s each on 16 vCPUs (AMD EPYC, Intel Xeon).", "rev-vdW-DF2 force constants of an adsorbate by finite differences in our DFT code (89 atoms): 176 s on 16 vCPUs (Intel Xeon)."]}